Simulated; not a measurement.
{"formula": "GeVTe3", "space_group": "R-3", "property": "one free layer's structure and bands, and the energy to peel it off the crystal", "method": {"name": "r²SCAN+rVV10, with HSE06 for the gap that is marked so", "program": "dft", "known_error": "Layers with moments or a Hubbard U are all but untested against measurement, and in our tests of r²SCAN+rVV10 on others its exfoliation energies lay within the wide scatter of measurements for three crystals and 35% under the one measurement for a fourth, the gaps of 11 monolayers were on average a fifth narrower than tunnelling spectra give on a substrate (which itself narrows them), and the ionisation energies of three dichalcogenides were within 0.15 eV of the usual values on a substrate, so that with the narrow gaps their affinities came out 0.4 to 0.6 eV too large, while wide-gap BN's ionisation energy was 1.5 eV too small. Those tests were all without HSE06."}, "notes": ["The gap is called direct or indirect in the zone of the layer's magnetic cell.", "Here k is in the reciprocal vectors of the layer's cell.", "The layer's other figures leave out spin–orbit coupling.", "The free layer keeps the order of spins that it has within the crystal, and no other was tried.", "The crystal's spins or orbitals distort it. The bulk structure given here averages that out, but the layer keeps it, and its strain and contacts are counted from the distorted crystal.", "The shortest contact between the crystal's layers is Te–Te.", "The layer was relaxed with about 14 Å of vacuum between its images, keeping its symmetry, and wasn't tested for distortions or unstable vibrations. Its cell is converged to about 0.3% by its stress, with any steps made between relaxations in fixed cells.", "The space group and the ground state are the bulk crystal's, as are the sizes of the errors in the later notes, though their warnings about the method hold for the layer too.", "The remaining notes are on the crystal's structure and ground state.", "r²SCAN+rVV10 can give a metal moments that are too large, or that the real one lacks, and can choose the wrong order."], "caution": "Some of these results are doubtful; see the notes after them.", "values": {"exfoliation_energy_meV_per_Å2": 20.0, "exfoliation_energy_meV_per_atom": 83, "layer_band_gap_eV": 0.26, "layer_gap_is_direct": null, "layer_least_direct_gap_eV": 0.28, "layer_least_direct_gap_at": "Γ", "layer_band_gap_hse06_eV": 1.16, "layer_band_gap_with_spin_orbit_eV": 0.05, "layer_ionisation_energy_eV": 5.25, "layer_electron_affinity_eV": 4.98, "layer_magnetic_order": "antiferromagnetic", "layer_thickness_between_outermost_nuclei_Å": 3.54, "layer_strain_when_freed_percent": {"least": -0.7, "greatest": 0.2}, "layer_spacing_in_the_crystal_Å": 6.81, "shortest_contact_between_layers_Å": 3.97}, "structure": {"free_layer": {"layer_group_in_its_standard_setting": "c2/m11", "cell": {"a": 6.896, "b": 11.956, "gamma": 90.47}, "columns": ["element", "x", "y", "height_Å", "moment_within_its_sphere_μB"], "atoms": [["Ge", 0.4998, 0.4992, -1.193, 0.0], ["Ge", 0.9998, 0.9992, -1.193, 0.0], ["Ge", 0.4997, 0.5003, 1.193, 0.0], ["Ge", 0.9997, 0.0003, 1.193, 0.0], ["V", 0.493, 0.8319, -0.003, 1.95], ["V", 0.993, 0.3319, -0.003, -1.95], ["V", 0.0066, 0.6676, 0.003, 1.95], ["V", 0.5066, 0.1676, 0.003, -1.95], ["Te", 0.3174, 0.6816, -1.771, -0.06], ["Te", 0.8174, 0.1816, -1.771, 0.06], ["Te", 0.3649, 0.0002, -1.742, 0.0], ["Te", 0.8649, 0.5002, -1.742, 0.0], ["Te", 0.3154, 0.3161, -1.721, 0.05], ["Te", 0.8154, 0.8161, -1.721, -0.05], ["Te", 0.1841, 0.1834, 1.721, 0.05], ["Te", 0.6841, 0.6834, 1.721, -0.05], ["Te", 0.1346, 0.4994, 1.742, 0.0], ["Te", 0.6346, 0.9994, 1.742, 0.0], ["Te", 0.1821, 0.8179, 1.771, -0.06], ["Te", 0.6821, 0.3179, 1.771, 0.06]], "relaxed_in": "r²SCAN+rVV10"}, "bulk_crystal": {"cell": {"a": 6.916, "c": 20.416}, "sites": [["Ge", "6c", 0, 0, 0.0585], ["V", "6c", 0, 0, 0.3344], ["Te", "18f", 0.0019, 0.3661, 0.915]], "relaxed_in": "r²SCAN+rVV10", "starting_structure": "a calculated one from the Open Quantum Materials Database"}}, "ground_state": {"method": "r²SCAN+rVV10", "program": "dft", "energy_above_hull_meV_per_atom": 44, "magnetic_order": "antiferromagnetic", "kind_of_order_is_decided_in_this_method": false}, "notes_on_the_results": {"notes": ["The layer's gap comes out indirect, with its valence top at Γ and its conduction bottom at k = (0.5, 0), but by under 0.1 eV, too little for the method to settle.", "In HSE06, by the DFT code, at the same positions and without spin–orbit coupling, the layer's gap is 1.16 eV. The crystal's gap in HSE06 is 0.90 eV.", "In the DFT code's r²SCAN+rVV10, the layer's gap is 0.05 eV with spin–orbit coupling and 0.26 eV without. The gaps alone don't show whether it has inverted the bands. The edges weren't searched for, so the gap with it may be narrower. The run with the coupling was started with the spins along the layer's normal.", "The cell given is the layer's magnetic one, with 2 times the area of its chemical cell.", "r²SCAN can give a metal moments that the real one lacks, so the layer's may be false, and so may the gap that it has with them.", "The remaining notes are on the crystal's structure and ground state.", "The magnetic order is undecided, since the lowest states are too close to rank with confidence.", "In its magnetic order, a distortion strains the crystal by up to 0.9% and shifts atoms by up to 0.09 Å, which is averaged out in the structure that is given.", "The ground state's bands, in r²SCAN+rVV10, touch or overlap only slightly, and that functional can close a real gap.", "Spin–orbit coupling takes the ground state's density of states at the Fermi level from 0.09 to 0.23 per eV per atom."]}, "run_times": {"this_property": ["r²SCAN+rVV10 single point, 11 runs (20 atoms, spin-polarised): from 26 s (15 k-points, cell with vacuum) to 2.5 min (400 k-points) on 16 vCPUs (AMD EPYC), summing to 21 min.", "r²SCAN+rVV10 relaxation in a fixed cell, 5 runs (20 atoms, 40 k-points, spin-polarised, cell with vacuum): from 55 s (5 steps) to 98 s (4 steps) on 16 vCPUs (AMD EPYC), summing to 6.0 min.", "r²SCAN+rVV10 single point with band energies, 5 runs (20 atoms, spin-polarised, cell with vacuum): from 58 s (12 k-points, bands at 13 k-points) to 3.7 min (15 k-points, bands at 80 k-points) on 16 vCPUs (AMD EPYC), summing to 14 min.", "HSE06 single point with band energies, 4 runs (20 atoms, spin-polarised): from 82 s (4 k-points, bands at 1 k-point, cell with vacuum) to 2.8 min (24 k-points, bands at 5 k-points) on 32 vCPUs (AMD EPYC), summing to 7.9 min.", "PBEsol+U single point, 2 runs (20 atoms, 8 k-points, spin-polarised): 22 to 23 s each on 4 vCPUs (AMD EPYC).", "PBEsol+U search for the lowest filling of the orbitals (20 atoms, 8 k-points, spin-polarised, light settings): 7.8 min on 4 vCPUs (AMD EPYC).", "r²SCAN+rVV10+SOC single point with band energies (20 atoms, 12 k-points, bands at 13 k-points, cell with vacuum): 3.5 min on 16 vCPUs (AMD EPYC).", "Together these used 17 vCPU-hours."]}}